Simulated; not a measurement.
{"formula": "K2AgCaBr5", "space_group": "Cmc2_1", "property": "lattice thermal conductivity", "of": {"temperature_K": 600}, "method": {"name": "the phonons' Boltzmann equation with three-phonon, four-phonon and isotope scattering, and wave-like tunnelling between branches, on forces from r²SCAN+rVV10", "program": "The DFT code, phono3py 4.13 and FourPhonon 1.3, with our own scripts for the force constants", "known_error": "In our tests near 300 K, some in PBEsol, crystals that were too anharmonic for this method or had imaginary modes came out at 0.3 to 4 times the measured value."}, "notes": ["The crystal is taken as perfectly ordered, and any mixing of its elements on one kind of site, as in a solid solution, would usually lower the conductivity, and greatly if their masses differ widely.", "An element's sites are numbered in the order in which the structure lists them.", "Wavevectors q are in the reciprocal axes of the conventional cell.", "The remaining notes are on the crystal's structure and ground state.", "r²SCAN+rVV10 puts Cu's and Ag's filled d levels too high, so such a compound's gap is typically 1 to 2 eV too narrow, and can close."], "caution": "Some of these results are doubtful; see the notes after them.", "values": {"conductivity_W_per_m_K": null}, "structure": {"cell": {"a": 4.329, "b": 18.586, "c": 13.65}, "sites": [["K", "4a", 0, 0.1088, 0], ["K", "4a", 0, 0.1293, 0.375], ["Ag", "4a", 0, 0.4762, 0.2333], ["Ca", "4a", 0, 0.2068, 0.6727], ["Br", "4a", 0, 0.055, 0.6303], ["Br", "4a", 0, 0.2851, 0.0289], ["Br", "4a", 0, 0.3059, 0.3154], ["Br", "4a", 0, 0.3609, 0.6844], ["Br", "4a", 0, 0.4953, 0.9184]], "relaxed_in": "r²SCAN+rVV10", "starting_structure": "a calculated one from the Alexandria database"}, "ground_state": {"method": "r²SCAN+rVV10", "program": "dft", "energy_above_hull_meV_per_atom": 7, "magnetic_order": "none"}, "notes_on_the_results": {"notes": ["The conductivity isn't settled, since in displacements as large as thermal motion's at 600 K the cubic forces are 43.8% of the harmonic ones, and we trust force constants of the lattice at rest only up to 30%. The fitted force constants give no imaginary phonon.", "Its phonons' widths are on average 39.8% of their frequencies, counting none as over 100%, where we trust this perturbation theory only up to 8%. Without four-phonon scattering, whose calculated rates are unsure once they are so high, the mean width would be 15.4%. The solution itself came to 0.22 W/(m K), as a mean over directions. That and the figures below may be far off, and count as no values. In our tests, crystals that were too anharmonic mostly came out at 0.4 to 0.9 times their measured conductivities, but CuI at 4 times. The force constants were fitted to the forces in 78 randomly displaced supercells, with Born charges found by perturbation theory with r²SCAN.", "By direction, the solution came to 0.27 W/(m K) along a, 0.20 along b and 0.21 along c.", "The heat capacity is 1.35 MJ/(m³ K). In displacements as large as classical thermal motion's, the cubic forces are 44% of the harmonic ones. The strongest bonds set that figure, which says little of a loosely held atom. Over all the modes, most of which carry little heat, the phonons' widths are on average 39.8% of their frequencies, and would be 15.4% without four-phonon scattering. Four-phonon collisions make 51% of the scattering of those that carry the heat.", "Half of the heat is carried by phonons below 76 cm⁻¹, and nine tenths below 209, in a spectrum that reaches 234. Half is carried by free paths of over 0.28 nm, in modes that hold 7.3% of the heat capacity. Half is carried by phonons that are faster than 0.91 km/s, and half by those that live longer than 0.31 ps. These medians follow whichever modes still carry the heat, so more scattering can raise them.", "By frequency, in steps of 25 cm⁻¹ from zero, the shares of the heat are 11, 16, 22, 9, 5, 3, 4, 12 and 16%, with 1% above 225. By branch, counted from the lowest at each wavevector, the first 6 carry 4, 6, 1, 1, 2 and 2%, and the other 48 together 84%.", "These are the 8 modes with the largest shares of the heat on this mesh of 390 wavevectors, each with its number of equivalent wavevectors, its frequency, speed and lifetime, and their joint share: branch 2 at q = (0, 0, 1/5), ×2, 7 cm⁻¹, 1.5 km/s, 6.4 ps, 2.4%; branch 2 at q = (0, 1/3, 1/5), ×4, 11 cm⁻¹, 1.3 km/s, 2.9 ps, 1.8%; branch 1 at q = (0, 1/3, 0), ×2, 9 cm⁻¹, 1.4 km/s, 2.9 ps, 1.3%; branch 2 at q = (0, 1/3, 0), ×2, 9 cm⁻¹, 1.4 km/s, 2.0 ps, 0.9%; branch 1 at q = (0, 0, 1/5), ×2, 7 cm⁻¹, 1.4 km/s, 2.3 ps, 0.8%; branch 2 at q = (0, 0, 2/5), ×2, 14 cm⁻¹, 1.3 km/s, 2.8 ps, 0.6%; branch 50 at q = (1/13, 1/3, 0), ×4, 186 cm⁻¹, 3.4 km/s, 0.23 ps, 0.6%; branch 52 at q = (2/13, 2/3, 1/5), ×8, 206 cm⁻¹, 2.0 km/s, 0.29 ps, 0.6%. The modes nearest Γ also stand for the longer waves that the mesh misses, so their shares, and those of the lowest frequencies, depend on the mesh. The four-phonon rates are sampled at random, so the lifetime and share of a mode that is scattered mostly that way can be far off.", "It would be 33% higher without four-phonon scattering, the same with one isotope of each element, and the same by relaxation times, which treat every collision as resisting the flow. Tunnelling between modes gives 84% of it, or 0.19 W/(m K), which is left out of the shares of the heat above. In grains of 100 nm, whose walls scatter every phonon, it is 0.22 W/(m K), or 100% as much. That includes 0.19 W/(m K) of tunnelling, which was calculated again with the walls' scattering added to the modes' widths. Of the heat in those grains, tunnelling aside, half is carried below 77 cm⁻¹ and nine tenths below 209, and the lowest three branches carry 10%. With tunnelling, the conductivity within such a grain is 0.27 W/(m K) along a, 0.20 along b and 0.21 along c. Tunnelling isn't calculated again for the mean values without four-phonon scattering and with one isotope of each element, but is held at 0.19 W/(m K).", "By the fitted force constants, the lowest optical mode at Γ is 18 cm⁻¹, moving the atoms mostly along b, with 92% of its kinetic energy on Ag; and the lowest mode of the waves that double the cell, at q = (0, 0, 1/2), is 16 cm⁻¹, moving the atoms mostly along a, with 52% of its kinetic energy on Br (19% on Br1 and 11% on Br5) and 37% on Ag. Under 40 cm⁻¹ the fit can be off by tens of cm⁻¹, and can hide a weak instability. A mode can be low because its atoms are heavy, so these shares needn't show which atom is held most loosely.", "At 600 K its phonons are strongly damped. Heat then also shifts their frequencies, which is left out, and can change the value by a third or more.", "A separate calculation of its harmonic spectrum, by frozen waves, found no imaginary mode at its own wavevectors.", "The remaining notes are on the crystal's structure and ground state.", "The crystal's relaxation moved far from the starting structure."]}, "run_times": {"this_property": ["Drawing of randomly displaced supercells: 2 s on 4 vCPUs (AMD EPYC).", "r²SCAN+rVV10 single point, 82 runs: from 8 s (54 atoms, 2 k-points) to 57 s (90 atoms, 6 k-points) on 16 vCPUs (Intel Xeon), summing to 28 min.", "r²SCAN DFPT permittivity and Born charges with their ground state (18 atoms, 20 k-points, further k-points of its own for the field's response): 49 s on 16 vCPUs (Intel Xeon).", "phono3py and FourPhonon, phonon Boltzmann transport with three-phonon scattering and randomly sampled four-phonon processes, after a fit of force constants to given forces (18 atoms, 390 three-phonon q-points): 9.7 min on 16 vCPUs (Intel Xeon).", "Together these used 10 vCPU-hours."]}}